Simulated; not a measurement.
{"formula": "Sr2AgGe2", "space_group": "C2/m", "property": "plasma frequency and Fermi velocity", "method": {"name": "r²SCAN", "program": "The DFT code and BoltzTraP2 26.3.1", "known_error": "In our tests on 28 metals, its plasma frequencies missed the measured ones by 13% in the median and were mostly too high, most of all in the magnets Fe and FeSn, at 1.7 and 2.6 times the measured."}, "notes": ["BoltzTraP2 interpolated the bands from 257 irreducible k-points. The sums over the Fermi surface are at 300 K, without spin–orbit coupling. The plasma frequency is Drude's, unscreened. All electrons are taken to have one mean free path λ, which isn't calculated. Correlations that make electrons heavier are left out."], "structure": {"cell": {"a": 11.471, "b": 4.628, "c": 11.446, "beta": 118.39}, "sites": [["Sr", "4i", 0.0931, 0, 0.3981], ["Sr", "4i", 0.293, 0, 0.8433], ["Ag", "4i", 0.4228, 0, 0.1758], ["Ge", "4i", 0.0503, 0, 0.9269], ["Ge", "4i", 0.3852, 0, 0.393]], "relaxed_in": "r²SCAN", "starting_structure": "a calculated one from the Alexandria database"}, "values": {"plasma_frequency_eV": 2.54, "rms_fermi_velocity_1e5_m_per_s": 4.03, "resistivity_times_mean_free_path_1e-16_ohm_m2": 32.8, "lowest_plasma_frequency_eV": 1.53, "highest_plasma_frequency_eV": 3.26, "resistivity_times_mean_free_path_along_best_axis_1e-16_ohm_m2": 22.6, "resistivity_times_mean_free_path_along_worst_axis_1e-16_ohm_m2": 77.3}, "ground_state": {"method": "r²SCAN", "program": "dft", "energy_above_hull_meV_per_atom": 12, "magnetic_order": "none"}, "notes_on_the_results": {"notes": ["The plasma frequency is 3.26 eV along b, 2.54 at 11° from a and 1.53 at 11° from the normal to the ab plane, with a root mean square of 2.54. On their own k-mesh, these sums have 0.41 states per eV and atom at the Fermi level.", "The resistivity times λ is 22.6 × 10⁻¹⁶ Ω m² along b, 29.1 at 7° from a and 77.3 at 7° from the normal to the ab plane, with a harmonic mean of 32.8."]}, "run_times": {"this_property": ["r²SCAN single point with band energies, 3 runs (10 atoms, 200 k-points): from 14 s (bands at 86 k-points) to 25 s (bands at 320 k-points) on 16 vCPUs (AMD EPYC), summing to 58 s.", "BoltzTraP2, band interpolation and Boltzmann transport, 2 runs (10 atoms, 4 bands): 3 s (86 irreducible k-points) and 3 s (257 irreducible k-points) on 4 vCPUs (AMD EPYC).", "Together these used 16 vCPU-minutes."]}}